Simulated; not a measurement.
{"formula": "SrAsS3", "space_group": "P2_1/c", "property": "large polarons", "method": {"name": "r²SCAN+rVV10, by Fröhlich's model and Feynman's solution of it, from the band masses, the Born charges and the vibrations at Γ, with the response to a field in r²SCAN", "program": "dft", "known_error": "In our tests on six simple semiconductors and halides, the electrons' coupling lay within 20% of the value that follows from measurements in five (listed by Devreese, arXiv:cond-mat/0004497) and was half of it in CuCl (whose measured phonon we took from memory), and holes, edges of d or f bands and compounds of Pb, Bi or Po weren't tested."}, "notes": ["Spin–orbit coupling is left out. Where an edge is made of the levels of As, other than s levels, it can change that carrier's mass severalfold, and the other values change with the mass.", "Masses are in electron masses, at the polar phonons' energy from each band edge, and α is the Fröhlich coupling. The model leaves out short-range forces, which can trap a carrier whatever its α.", "Here k is in the reciprocal vectors of the cell that is given.", "The remaining notes are on the crystal's structure and ground state.", "The gap in r²SCAN+rVV10 is typically 20 to 30% too narrow, by our tests."], "values": {"electron_frohlich_coupling": 2.85, "electron_polaron_binding_meV": 76, "electron_polaron_mass_m_e": 3.4, "hole_frohlich_coupling": 3.27, "hole_polaron_binding_meV": 88, "hole_polaron_mass_m_e": null, "mean_longitudinal_polar_phonon_meV": 26}, "structure": {"cell": {"a": 6.844, "b": 7.701, "c": 11.459, "beta": 124.43}, "sites": [["Sr", "4e", 0.2102, 0.1172, 0.2512], ["As", "4e", 0.1433, 0.613, 0.0718], ["S", "4e", 0.0883, 0.1897, 0.9371], ["S", "4e", 0.2886, 0.6976, 0.9565], ["S", "4e", 0.3896, 0.0047, 0.7731]], "relaxed_in": "r²SCAN+rVV10", "starting_structure": "a calculated one from the Open Quantum Materials Database"}, "ground_state": {"method": "r²SCAN+rVV10", "program": "dft", "energy_above_hull_meV_per_atom": 0, "magnetic_order": "none"}, "notes_on_the_results": {"notes": ["ε∞ is 5.15 and ε₀ is 9.11, and 1/ε∞ − 1/ε₀, as a mean over directions, is 0.0845. The longitudinal polar modes that screen most lie between 15 and 56 meV. One mean stands for them only roughly.", "Electrons, at the zone-boundary point k = (0.5, 0, 0): the conductivity mass is 1.6, and α uses ⟨√m⟩² = 2.0. Summed over the polar modes, α is 2.85, and with a mean phonon of 26 meV the length √(ħ/2mω) is 8.6 Å. The polaron is bound by 76.2 meV, and its mass is 3.4. With the band's anisotropy, the coupling adds to the polaron's mass, to first order, as α = 3.82 would in a round band. By direction and band, the masses run from about 0.64 to 5.5 or more, so one mass stands for them only roughly.", "Holes, at a point near k = (0.42, 0, −0.38): the conductivity mass is 2.3, and α uses ⟨√m⟩² = 2.7. Summed over the polar modes, α is 3.27, and with a mean phonon of 26 meV the length √(ħ/2mω) is 7.4 Å. The polaron is bound by 88.2 meV, and its mass is 5.9. With the band's anisotropy, the coupling adds to the polaron's mass, to first order, as α = 4.38 would in a round band. By direction and band, the masses run from about 0.82 to 8.3 or more, so one mass stands for them only roughly. By another interpolation of the bands, summed over the whole zone with any other valleys, the conductivity mass is about 2.0 instead, so the polaron's mass counts as no value.", "Each band within 0.12 eV of an edge is calculated out to 0.4 Å⁻¹ from it, and interpolated smoothly between the calculated directions. The conductivity mass is from the carriers' mean squared speed in those bands, by Boltzmann's weights. Their kT is set to two fifths of the phonons' energy, so that a parabolic band's current would be carried at that energy.", "For the coupling and the range of masses, a band is taken as a parabola in each direction, which understates α and the polaron's mass where it flattens further out. Where it doesn't reach the phonons' energy, the parabola is fitted where it comes nearest to that, and is rough. In the coupling, a split-off band counts by its Boltzmann factor at 300 K, or is left out if it's over 0.04 eV away and flat in some direction. A polaron's mass is the conductivity mass times the factor that Feynman's whole solution gives for the ellipsoid that best fits its band."]}, "run_times": {"this_property": ["r²SCAN+rVV10 finite-difference Γ-point phonons with their ground state (20 atoms, 36 k-points): 5.2 min on 16 vCPUs (Intel Xeon).", "r²SCAN DFPT permittivity and Born charges with their ground state (20 atoms, 36 k-points, further k-points of its own for the field's response): 27 s on 16 vCPUs (Intel Xeon).", "r²SCAN+rVV10 single point with band energies, 4 runs (20 atoms, 24 k-points): from 5 s (bands at 10 k-points) to 38 s (bands at 197 k-points) on 16 vCPUs, summing to 82 s.", "r²SCAN+rVV10 single point with band energies (20 atoms, 24 k-points, bands at 1 k-point): 25 s on 4 vCPUs (Intel Xeon).", "Together these used 1.9 vCPU-hours."]}}